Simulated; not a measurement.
{"formula": "Zn2BeO3", "space_group": "Imm2", "property": "Bader charges", "method": {"name": "r²SCAN, with Bader's analysis of the density", "program": "our DFT code", "known_error": "In our tests on over 100 crystals, our DFT code's and VASP's mean charges of an element differed by 0.01 e in the median, and by about 0.3 e at most, in perchlorates, where our DFT code's match a calculation with all the electrons."}, "notes": ["Sites are numbered by element in the order of the structure's list, and are given only where an element's atoms differ by 0.05 e or more.", "A Bader charge is not an oxidation state: in a salt it's usually smaller, and in an alloy it also counts how the atoms share the space.", "Our own script averages the atoms' charges, and gives any maximum of the density on a bond between two like atoms of a non-metal or metalloid to those atoms.", "The remaining notes are on the crystal's structure and ground state.", "The gap of an oxide of Zn, Cd, In or tetravalent Sn in r²SCAN is often half the real one."], "values": {"mean_charges_e": {"Zn": 1.27, "Be": 1.76, "O": -1.43}, "charges_of_unlike_sites_e": {"O1": -1.49, "O2": -1.4}, "mean_basin_volumes_Å3": {"Zn": 10.0, "Be": 1.5, "O": 12.7}}, "structure": {"cell": {"a": 2.985, "b": 9.104, "c": 4.371}, "sites": [["Zn", "4d", 0, 0.3382, 0], ["Be", "2a", 0, 0, 0.0028], ["O", "2b", 0, 0.5, 0.298], ["O", "4d", 0, 0.1483, 0.2114]], "relaxed_in": "r²SCAN", "starting_structure": "a calculated one from the Alexandria database"}, "ground_state": {"method": "r²SCAN", "program": "our DFT code", "energy_above_hull_meV_per_atom": 64, "magnetic_order": "none"}, "run_times": {"this_property": ["Our DFT code, r²SCAN single point with Bader charges (6 atoms, 648 k-points): 11 s on 4 vCPUs (AMD EPYC)."]}}